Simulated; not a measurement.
{"formula": "MnFeNi14", "space_group": "P4/mmm", "property": "relaxed structure and formation energy", "method": {"name": "r²SCAN", "program": "dft", "known_error": "On magnetic metals in our tests, it missed measured formation enthalpies by 0.08 eV per atom and volumes by 2% on average. Its competing phases and elements may have used any of our builds. Put on one zero, their energies agreed within 0.13 meV per atom in nine of ten, but about one magnetic run in fifty ended in another state."}, "notes": ["A learned potential took the relaxation's first steps, and DFT finished it. No distortion of lower symmetry was looked for, except any that an order of spins or orbitals brings, so the crystal may be unstable against one.", "The hull is built from a list of measured and predicted phases of these elements, in the same method. Most of those were relaxed by a learned potential and then loosely by DFT, which in a few left the potential's cell as it was.", "In our tests the cohesive energies of 22 transition metals missed by 0.4 eV per atom on average, and a compound carries its elements' errors in proportion.", "The states at the Fermi level are averaged over about 0.1 eV.", "A label such as Ni1 counts that element's sites, in the structure's order.", "Our list of phases has no other structure of this formula, so none was compared.", "r²SCAN puts the magnetic metals Cr, Fe and Co too low in energy beside many of their compounds, so one that has been made can seem unstable, most of all where that element is among its competing phases. In our tests, the formation energies of CoSb, Co₂P, Zr₂Co, HfCo₂, FeGe, FeSi and Cr₃Si lay about 0.1 to 0.2 eV per atom above measured ones, but those of Pt's alloys with Cr or Fe (CrPt₃, FePt, FePt₃ and Fe₃Pt) lay about as far below.", "r²SCAN can give a metal moments that are too large, or that the real one lacks, and can choose the wrong order."], "values": {"formation_energy_eV_per_atom": -0.072, "energy_above_hull_meV_per_atom": 17, "cohesive_energy_eV_per_atom": 4.64, "band_gap_eV": 0.0, "states_at_fermi_level_per_eV_per_atom": 1.05, "unenhanced_sommerfeld_coefficient_mJ_per_K2_per_mol_of_atoms": 2.48, "density_g_per_cm3": 9.0, "volume_Å3_per_atom": 10.75, "magnetic_order": "ferromagnetic", "kind_of_order_is_decided_in_this_method": true, "net_moment_μB_per_formula_unit": 16.57, "dimensions_of_bonding": 3, "is_polar": false, "nearest_neighbours_Å": {"Ni–Ni": 2.45, "Fe–Ni": 2.48, "Mn–Ni": 2.48}, "neighbours": {"Mn": "12 Ni (4 at 2.48 and 8 at 2.50 Å) [cuboctahedron]", "Fe": "12 Ni (4 at 2.48 and 8 at 2.49 Å) [cuboctahedron]", "Ni1, Ni2 and Ni3": "12 Ni at 2.45 to 2.48 Å [cuboctahedron]", "Ni4": "2 Mn at 2.48 Å, 2 Fe at 2.48 Å and 8 Ni at 2.49 Å [cuboctahedron]", "Ni5": "10 Ni at 2.45 to 2.49 Å, 1 Fe at 2.49 Å and 1 Mn at 2.50 Å [cuboctahedron]"}, "shortest_distances_of_other_pairs_Å": {"Mn–Fe": 3.5}, "lowest_mixture_of_other_formulas": [{"formula": "MnFeNi6", "space_group": "P4/mmm", "share_of_atoms": 0.5, "formation_energy_eV_per_atom": -0.178, "structure_is_by_analogy": true}, {"formula": "Ni", "share_of_atoms": 0.5}], "energy_above_that_mixture_meV_per_atom": 17}, "structure": {"cell": {"a": 4.955, "c": 7.006}, "sites": [["Mn", "1a", 0, 0, 0], ["Fe", "1c", 0.5, 0.5, 0], ["Ni", "1b", 0, 0, 0.5], ["Ni", "1d", 0.5, 0.5, 0.5], ["Ni", "2e", 0, 0.5, 0.5], ["Ni", "2f", 0, 0.5, 0], ["Ni", "8r", 0.2515, 0.2515, 0.2532]], "relaxed_in": "r²SCAN", "before_relaxation": {"source": "a calculated one from the Alexandria database", "space_group": "P4/mmm", "cell": {"a": 5.013, "c": 7.05}, "sites": [["Mn", "1a", 0, 0, 0], ["Fe", "1c", 0.5, 0.5, 0], ["Ni", "1b", 0, 0, 0.5], ["Ni", "1d", 0.5, 0.5, 0.5], ["Ni", "2e", 0, 0.5, 0.5], ["Ni", "2f", 0, 0.5, 0], ["Ni", "8r", 0.2513, 0.2513, 0.2521]]}}, "notes_on_the_results": {"notes": ["The formation energy is relative to antiferromagnetic δ-Mn (lower in r²SCAN than its usual form), ferromagnetic bcc Fe and ferromagnetic fcc Ni.", "The relaxed crystal is itself among the listed phases, one from Alexandria."]}, "run_times": {"relaxation_and_ground_state": ["The learned potential PET-OMat, first guess at the structure, which DFT may not use (16 atoms): 8 s on 4 vCPUs (AMD EPYC).", "r²SCAN single point, 4 runs (16 atoms, spin-polarised): from 16 s (64 k-points) to 32 s (256 k-points, light settings) on 4 vCPUs (AMD EPYC), summing to 1.7 min.", "r²SCAN single point, 8 runs (spin-polarised): from 24 s (32 atoms, 128 k-points, light settings) to 2.0 min (64 atoms, 64 k-points, light settings) on 16 vCPUs (AMD EPYC), summing to 9.1 min.", "r²SCAN relaxation, 2 runs (spin-polarised): 21 s (16 atoms, 216 k-points, 7 steps) and 3.0 min (32 atoms, 128 k-points, 9 steps) on 16 vCPUs (AMD EPYC).", "r²SCAN single point, 2 runs (32 atoms, 128 k-points, spin-polarised, light settings): 58 s to 2.1 min each on 16 vCPUs (AMD EPYC).", "r²SCAN single point with band energies (16 atoms, 1,200 k-points, bands at 144 k-points, spin-polarised): 55 s on 16 vCPUs (AMD EPYC).", "Together these used 4.5 vCPU-hours."]}}